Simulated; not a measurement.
{"formula": "BaEu(OH)2Cl2", "space_group": "P3m1", "property": "Bader charges", "method": {"name": "r²SCAN, with Bader's analysis of the density", "program": "our DFT code", "known_error": "In our tests on over 100 crystals, our DFT code's and VASP's mean charges of an element differed by 0.01 e in the median, and by about 0.3 e at most, in perchlorates, where our DFT code's match a calculation with all the electrons."}, "notes": ["A Bader charge is not an oxidation state: in a salt it's usually smaller, and in an alloy it also counts how the atoms share the space.", "Our own script averages the atoms' charges, and gives any maximum of the density on a bond between two like atoms of a non-metal or metalloid to those atoms.", "The remaining notes are on the crystal's structure and ground state.", "r²SCAN can make the volume of a compound of divalent Eu 5% too small.", "Going by its formulas, the lowest mixture of competing phases holds more trivalent Eu than the crystal does. r²SCAN binds that ion too weakly, and so puts the crystal too low against that mixture, by up to about 40 meV per atom.", "r²SCAN puts europium's filled 4f states too high, so the real gap may be much wider than r²SCAN's.", "r²SCAN can choose the wrong magnetic order, or give one to a crystal that really has none."], "caution": "The crystal's structure or ground state is in some doubt; see the notes after the results.", "structure": {"cell": {"a": 4.28, "c": 10.07}, "sites": [["Ba", "1a", 0, 0, 0], ["Eu", "1b", "1/3", "2/3", 0.4994], ["O", "1c", "2/3", "1/3", 0.0762], ["O", "1c", "2/3", "1/3", 0.5573], ["H", "1c", "2/3", "1/3", 0.1722], ["H", "1c", "2/3", "1/3", 0.6532], ["Cl", "1a", 0, 0, 0.3207], ["Cl", "1b", "1/3", "2/3", 0.798]], "relaxed_in": "r²SCAN", "starting_structure": "a calculated one from the Open Quantum Materials Database"}, "values": {"mean_charges_e": {"Ba": 1.6, "Eu": 1.62, "O": -1.34, "H": 0.55, "Cl": -0.82}, "mean_basin_volumes_Å3": {"Ba": 25.9, "Eu": 20.8, "O": 18.7, "H": 3.1, "Cl": 34.3}}, "ground_state": {"method": "r²SCAN", "program": "our DFT code", "energy_above_hull_meV_per_atom": 38, "magnetic_order": "ferromagnetic", "kind_of_order_is_decided_in_this_method": false}, "notes_on_the_results": {"notes": ["The remaining notes are on the crystal's structure and ground state.", "The magnetic order is undecided, since the lowest states are too close to rank with confidence.", "The gap depends on the order: in r²SCAN and on the same k-points, another state, with opposed spins and no net moment, has a gap that is 0.07 eV wider."]}, "run_times": {"this_property": ["Our DFT code, r²SCAN single point with Bader charges (8 atoms, 576 k-points, spin-polarised): 99 s on 4 vCPUs (Intel Xeon)."]}}